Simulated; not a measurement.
{"formula": "La6PdAg2", "space_group": "Amm2", "property": "magnetic moments under pressure", "method": {"name": "r²SCAN, from cells of slightly less and more volume with the shape and atoms relaxed, at 0 K", "program": "dft", "known_error": "In our tests of r²SCAN on three strongly magnetic metals, the net moment's fall with pressure was within 12% of the measured one in two of them, but three times too small in YFe₂, and in 29 crystals whose d ln m/d ln V was 1 or more, another meta-GGA found no magnetic order in half, and typically differed by a factor of two in the rest."}, "caution": "The crystal's structure or ground state is in some doubt; see the notes after the results.", "structure": {"cell": {"a": 3.988, "b": 15.681, "c": 8.788}, "sites": [["La", "2a", 0, 0, 0], ["La", "2b", 0.5, 0, 0.3371], ["La", "4d", 0, 0.2026, 0.3709], ["La", "4e", 0.5, 0.1251, 0.7019], ["Pd", "2a", 0, 0, 0.5927], ["Ag", "4e", 0.5, 0.1657, 0.0768]], "relaxed_in": "r²SCAN", "starting_structure": "a calculated one from the Alexandria database"}, "values": {"log_moment_slope_with_log_volume": 5.95, "hydrostatic_bulk_modulus_GPa": 34.3}, "ground_state": {"method": "r²SCAN", "program": "dft", "energy_above_hull_meV_per_atom": 37, "magnetic_order": "ferromagnetic", "kind_of_order_is_decided_in_this_method": false}, "notes_on_the_results": {"notes": ["With 2% less and more volume (steps of 0.02 in ln V), and the shape and atoms relaxed, in the same magnetic order, the pressure changes by +0.71 and −0.66 GPa, which is a bulk modulus of 34.3 GPa. Each 1% of volume changes a by 0.43%, b by 0.28% and c by 0.28%.", "The integral of the spin density's size, which is 0.34 μB per atom, changes by −12.04% when squeezed and by +11.75% when stretched, so d ln m/d ln V is 5.95. The net moment changes by −0.146 and +0.166 μB per formula unit.", "The remaining notes are on the crystal's structure and ground state.", "The crystal's relaxation began in space group P-62m with 9 atoms in the primitive cell, and didn't keep that symmetry.", "The magnetic order is undecided, since the lowest states are too close to rank with confidence. DFT often gives a metal weak moments that the real one lacks, so this one's may not be real."]}, "run_times": {"this_property": ["r²SCAN relaxation in a fixed cell, 8 runs (9 atoms, 336 k-points, spin-polarised): from 1.9 min to 6.6 min (both of those: 3 steps) on 16 vCPUs, summing to 38 min."]}}